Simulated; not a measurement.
{"formula": "SrZn2O3", "space_group": "Immm", "property": "Seebeck coefficient against doping and temperature", "of": {"carriers": "electrons"}, "method": {"name": "Boltzmann equation at a constant relaxation time, on r²SCAN's bands with spin–orbit coupling", "program": "The DFT code and BoltzTraP2 26.3.1"}, "notes": ["BoltzTraP2 interpolated the bands from 372 k-points that symmetry leaves distinct, and misses further points near the edges by about 1 meV.", "Each mass is that of one parabolic band with as many electrons and the same conductivity or Seebeck coefficient.", "The values without an axis are for grains of all orientations side by side.", "While one sign of carrier conducts, the coefficient depends on how the relaxation time changes with energy, and not on its length. The second set of values has scattering in proportion to the density of states, which in doped crystals missed measurements by more, nearly always falling short, and sometimes had the wrong sign.", "The highest power factor is sought among the dopings of 10¹⁷ to 10²¹ per cm³ that give the coefficient the carriers' own sign, and leave the Fermi level within 0.5 eV of the gap.", "Doping only moves the Fermi level in the static crystal's bands, which is crude at 10²¹ per cm³. Phonon drag and polarons are left out, and whether the crystal can be so doped or so heated isn't calculated.", "The remaining notes are on the crystal's structure and ground state.", "The gap of an oxide of Zn, Cd, In or tetravalent Sn in r²SCAN is often half the real one."], "caution": "Some of these results are doubtful; see the notes after them.", "structure": {"cell": {"a": 3.322, "b": 4.261, "c": 10.433}, "sites": [["Sr", "2a", 0, 0, 0], ["Zn", "4i", 0, 0, 0.3119], ["O", "2c", 0.5, 0.5, 0], ["O", "4j", 0.5, 0, 0.1986]], "relaxed_in": "r²SCAN", "starting_structure": "a calculated one from the Open Quantum Materials Database"}, "values": {"net_doping_per_cm3": [1e+18, 1e+19, 1e+20, 1e+21], "seebeck_coefficient_microvolt_per_K": {"300 K": [-341, -158, -44, null], "600 K": [-432, -239, -85, null], "900 K": [-486, -291, -121, null]}, "seebeck_coefficient_with_scattering_by_density_of_states_microvolt_per_K": {"300 K": [-291, -118, -24, null], "600 K": [-381, -191, -51, null], "900 K": [-433, -239, -77, null]}, "seebeck_coefficient_by_axis_microvolt_per_K": {"a": {"300 K": [-341, -158, -44, null], "600 K": [-432, -240, -86, null], "900 K": [-486, -292, -121, null]}, "b": {"300 K": [-342, -159, -45, null], "600 K": [-433, -240, -87, null], "900 K": [-488, -293, -123, null]}, "c": {"300 K": [-340, -158, -43, null], "600 K": [-430, -238, -84, null], "900 K": [-484, -289, -118, null]}}, "conductivity_over_relaxation_time_1e18_per_ohm_m_s": {"300 K": [0.09, 0.89, 8.0, null], "600 K": [0.086, 0.85, 7.8, null], "900 K": [0.083, 0.82, 7.6, null]}, "conductivity_over_relaxation_time_by_axis_1e18_per_ohm_m_s": {"a": {"300 K": [0.091, 0.9, 8.1, null], "600 K": [0.087, 0.86, 8.0, null], "900 K": [0.084, 0.83, 7.8, null]}, "b": {"300 K": [0.084, 0.83, 7.6, null], "600 K": [0.081, 0.8, 7.4, null], "900 K": [0.078, 0.77, 7.3, null]}, "c": {"300 K": [0.095, 0.94, 8.3, null], "600 K": [0.091, 0.9, 8.1, null], "900 K": [0.086, 0.86, 7.9, null]}}, "fermi_level_above_the_conduction_band_bottom_eV": {"300 K": [-0.04, 0.04, 0.24, null], "600 K": [-0.13, 0.0, 0.23, null], "900 K": [-0.24, -0.06, 0.21, null]}, "conductivity_mass_in_electron_masses": {"300 K": [0.31, 0.32, 0.35, null], "600 K": [0.33, 0.33, 0.36, null], "900 K": [0.34, 0.34, 0.37, null]}, "seebeck_mass_in_electron_masses": {"300 K": [0.3, 0.31, 0.32, null], "600 K": [0.31, 0.31, 0.32, null], "900 K": [0.31, 0.32, 0.33, null]}, "highest_power_factor_over_relaxation_time_1e10_W_per_m_K2_s": {"300 K": 2.3, "600 K": 6.2, "900 K": 11}, "doping_at_that_power_factor_per_cm3": {"300 K": 2e+19, "600 K": 4e+19, "900 K": 8e+19}, "seebeck_coefficient_at_that_power_factor_microvolt_per_K": {"300 K": -130, "600 K": -133, "900 K": -135}, "gap_of_these_bands_eV": 1.87}, "ground_state": {"method": "r²SCAN", "program": "dft", "energy_above_hull_meV_per_atom": 33, "magnetic_order": "none"}, "notes_on_the_results": {"notes": ["The bands have a gap of 1.87 eV, against a gap of 1.87 eV without spin–orbit coupling.", "Within 0.3 eV of their bottom, the conduction bands have minima at Γ (one valley).", "A null Seebeck coefficient at one doping is where the Fermi level would lie over 0.5 eV beyond the gap, which wasn't calculated."], "on_the_method": {"known_error": "In our only tests with gaps over 1 eV in r²SCAN, on three oxides and TiCoSb, whose gaps reach 2.2 eV, it fell short of all 14 measured coefficients, typically by a third."}}, "run_times": {"this_property": ["r²SCAN+SOC single point with band energies, 3 runs (6 atoms, 144 k-points): from 8 s (bands at 98 k-points) to 14 s (bands at 168 k-points) on 16 vCPUs (AMD EPYC), summing to 32 s.", "BoltzTraP2, band interpolation and Boltzmann transport (6 atoms, 4 bands, 372 irreducible k-points): 6 s on 4 vCPUs (AMD EPYC).", "BoltzTraP2, band interpolation and search for valleys (6 atoms, 4 bands, 372 irreducible k-points): 4 s on 4 vCPUs (AMD EPYC).", "Together these used 9.2 vCPU-minutes."]}}